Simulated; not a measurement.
{"formula": "Sc3PdO", "space_group": "Cmcm", "property": "Bader charges", "method": {"name": "r²SCAN, with Bader's analysis of the density", "program": "our DFT code", "known_error": "In our tests on over 100 crystals, our DFT code's and VASP's mean charges of an element differed by 0.01 e in the median, and by about 0.3 e at most, in perchlorates, where our DFT code's match a calculation with all the electrons."}, "notes": ["Sites are numbered by element in the order of the structure's list, and are given only where an element's atoms differ by 0.05 e or more.", "A Bader charge is not an oxidation state: in a salt it's usually smaller, and in an alloy it also counts how the atoms share the space.", "Our own script averages the atoms' charges, and gives any maximum of the density on a bond between two like atoms of a non-metal or metalloid to those atoms.", "Electrons between the atoms, as in an electride, count as an atom's unless the density has a maximum there."], "caution": "The crystal's structure or ground state is in some doubt; see the notes after the results.", "values": {"mean_charges_e": {"Sc": 1.4, "Pd": -2.44, "O": -1.56}, "charges_of_unlike_sites_e": {"Sc1": 1.31, "Sc2": 1.45}, "mean_basin_volumes_Å3": {"Sc": 12.2, "Pd": 31.7, "O": 12.8}, "electrons_outside_the_atoms_per_formula_unit": 0.21}, "structure": {"cell": {"a": 3.342, "b": 11.572, "c": 8.548}, "sites": [["Sc", "4c", 0, 0.0527, 0.25], ["Sc", "8f", 0, 0.3723, 0.0599], ["Pd", "4c", 0, 0.7479, 0.25], ["O", "4a", 0, 0, 0]], "relaxed_in": "r²SCAN", "starting_structure": "a calculated one from the Alexandria database"}, "ground_state": {"method": "r²SCAN", "program": "our DFT code", "energy_above_hull_meV_per_atom": 44, "magnetic_order": "none"}, "notes_on_the_results": {"notes": ["The density has maxima away from the nuclei, whose 0.21 electrons per formula unit belong to no atom.", "The remaining notes are on the crystal's structure and ground state.", "The crystal lies 44 meV per atom above another structure of this formula, one built by analogy with a form of Sc₃AgO, in space group I4/mcm."]}, "run_times": {"this_property": ["Our DFT code, r²SCAN single point with Bader charges (10 atoms, 600 k-points): 35 s on 4 vCPUs (AMD EPYC)."]}}